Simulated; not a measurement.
{"title": "Electromigration barriers: the Ni vacancy on NiSi2(331)", "crystal": {"formula": "NiSi2", "structure": "fluorite", "space group": "Fm-3m (225)", "note": "Which defect holds an excess of Si is unsure. ", "r²SCAN conventional cell's edges in Å, and its angles": [5.386, 5.386, 5.386, 90.0, 90.0, 90.0]}, "face": "An ideal cut, bare and relaxed, with no search for a reconstruction or segregation. It has Ni and Si outermost. Of this plane's 3 ideal cuts it's the lowest in r²SCAN, at the exact composition. Those cuts are all between whole layers. A face with only part of its top layer wasn't among them, and can be lower.", "method": "Plane-wave PAW DFT, in a periodic slab of 69 atoms, 8.8 Å thick, with its lowest layers held, about 15 Å of vacuum and a dipole correction, at the perfect crystal's lattice at 0 K, with no spin–orbit coupling or zero-point energy. The learned potential PET-MAD proposed the starting structures, and gives none of the values. Structures and vibrations are r²SCAN's, without spin, with 0.25 eV of Gaussian smearing and k-points about 0.21 Å⁻¹ apart. Energies are single points on an interpolated mesh that is twice as fine, extrapolated from 0.15 eV of smearing to none, each with a search for lower electronic and magnetic states at 0.31 Å⁻¹. PBEsol and RPBE take those structures, scaled to their own volumes of the crystal. The smooth cutoff's middle is 480 eV in r²SCAN and 360 eV in the others. The vibrations of the saddle of hop 6 were run separately, in 5 minutes on an H100, and aren't among its listed runs.", "lab_check": "This method missed its lab check. The main method differed from 11 measured barriers of a metal's own adatom, on faces of Al, Cu, Ir, Rh and W, by 22% on average (9 too high), and gave no value for 1 more. Our limit for passing is 20%. Vacancies, formation energies and compounds' faces are unchecked.", "our_tests": "In r²SCAN, on pure metals, larger slabs moved 47 defects' easiest barriers on average by 5% of their mean size (0.29 eV at most, and 8 by over 10%), their formation energies by 10% (0.22 eV, and 22), and 39 activation energies by 4% (0.28 eV, and 7). Denser k-points moved barriers and activation energies by under 1% on average, and δD's prefactor by up to twofold. Compounds' faces weren't tested so. A search can miss a lower form or route. ", "about": "As this defect travels it carries 1 Ni atom the other way. A migration barrier is the highest saddle of the lowest route found on which the defect advances without end, over the lowest form that has the same atoms, which needn't lie on that route. How much it carries depends on its number too, so the activation energy adds its formation energy, with atoms taken from or given to the bulk. That is an effective energy at 300 °C, with the chemical potentials that the bulk's single defects set at the exact composition. δD is its number per area in equilibrium, with its vibrations' entropy, times its diffusion coefficient and an atom's volume, on a terrace with no steps or thermal expansion. Neither δD nor the activation energy is given where it forms for under 0.15 eV in this slab, since a face with so cheap a defect wouldn't stay as it was cut. Rates are from classical harmonic transition-state theory, with the forms in equilibrium with each other, and are poor for barriers under about 0.15 eV. All methods use r²SCAN's vibrations of all the free atoms, in which any mode under 0.8 THz counts as that, but for a saddle's unstable one. Diffusion is that of a walk on the listed hops. A hop with no prefactor of its own takes that of r²SCAN's limiting one, and a form with no vibrations of its own takes the entropy of r²SCAN's lowest. The walk's count of parallel paths can be threefold off. The temperatures stand for a working chip, an accelerated test and the hottest step in making its wiring, at zero pressure. The current's force isn't calculated here. Lengths are in Å, volumes in Å³, charges in e and moments in μB. Bader charges are rough, and are left out where the program found their basins unstable. In r²SCAN the Ni vacancy on (331) rests at 0 K as Si vacancy and Si on Ni's site, which is 0.29 eV lower, and its barrier counts from there.", "search": {"about": "The potential tried hops of near atoms of either element into an empty site, and of two in a chain where one alone fell back. The defect had to stay within about 5 Å across, with at most three further misplaced atoms or empty sites, and no deeper than 1.6 Å. That width left out its displaced neighbours. A second search, from another seed, went on from the first. It sought no saddle over 7 eV. r²SCAN screened the likely hops by single points, and refined the lowest routes by climbing-image elastic bands.", "on the potential": {"forms": 132, "elastic bands": 698}, "in r²SCAN": {"single points": 35, "relaxations": 8, "elastic bands": 7}}, "effective formation energy of its lowest form, eV": {"RPBE": 0.03}, "supercell": [[5.7128, -8.3005, 0.0], [5.7128, 8.3005, 0.0], [0.0, 0.0, 24.0]], "top layers of the clean face, in r²SCAN": {"Si": {"mean Bader charge": 0.29}, "Ni": {"mean Bader charge": -0.81}}, "forms, with energies over each method's lowest": [{"form": 1, "energy, eV": {"r²SCAN": 0.0, "PBEsol": 0.0, "RPBE": 0.0}, "in r²SCAN": {"parts": [{"part": "Si vacancy", "site's depth under the top": 0.0, "neighbours": {"Si": "1 at 2.33, 2 at 2.55, 1 at 2.73", "Ni": "1 at 2.42, 1 at 2.48"}, "neighbours in the perfect cell": {"Ni": "2 at 2.32, 1 at 2.36", "Si": "2 at 2.59, 1 at 2.65"}, "neighbours' mean Bader charges": {"Ni": -0.76}}, {"part": "Si on Ni's site", "site's depth under the top": 0.3, "neighbours": {"Si": "2 at 2.42, 2 at 2.48, 1 at 2.51"}, "Bader charge": -0.12}], "the parts' distances from each other, from an antisite's lattice site": [2.32], "structure": {"elements, in order": "Si18Ni12Si27Ni11", "positions": [[9.5214, -2.1843, 6.8089], [1.9043, 0.4369, 7.4267], [7.6171, -5.2424, 8.0446], [7.6171, -2.6212, 8.6624], [0.0, 0.0, 9.2802], [3.8085, 2.6212, 9.8981], [1.9043, -2.1843, 6.8089], [5.7128, 0.4369, 7.4267], [5.7128, 3.0581, 8.0446], [5.7128, 5.6793, 8.6624], [3.8085, 0.0, 9.2802], [7.6171, 2.6212, 9.8981], [5.7128, -2.1843, 6.8089], [9.5214, 0.4369, 7.4267], [3.8085, -5.2424, 8.0446], [3.8085, -2.6212, 8.6624], [7.6171, 0.0, 9.2802], [5.7128, -5.6793, 9.8981], [7.6171, -3.4949, 6.5], [3.8085, 1.7475, 7.7357], [9.5214, -1.3106, 8.9713], [7.6171, -4.3687, 10.207], [5.7128, 4.8056, 6.5], [7.6171, 1.7475, 7.7357], [1.9043, -1.3106, 8.9713], [5.7128, 3.9318, 10.207], [3.8085, -3.4949, 6.5], [5.7128, -6.553, 7.7357], [5.7128, -1.3106, 8.9713], [3.8085, -4.3687, 10.207], [3.8101, 5.2364, 10.4978], [9.5103, -0.426, 11.1155], [1.9089, 2.1973, 11.7926], [7.6166, -3.493, 12.3774], [7.6149, -0.8969, 12.9431], [3.7918, 1.7636, 13.7254], [3.8096, 4.4134, 14.2859], [9.4412, -1.4766, 14.8693], [0.0305, -0.1809, 15.2424], [7.617, 5.2407, 10.5118], [1.9102, -0.4139, 11.1291], [5.6981, 2.2217, 11.8147], [5.7189, 4.8155, 12.3951], [5.71, 7.4128, 12.9313], [7.6146, 1.7805, 13.6395], [7.6317, 4.4464, 14.2925], [2.1237, -1.4778, 14.9076], [5.7587, 1.2525, 15.327], [5.7147, -3.069, 10.4823], [5.7101, -0.4168, 11.108], [9.527, 2.2203, 11.798], [3.8186, -3.5102, 12.4151], [3.8251, -0.8744, 12.9431], [5.7489, -6.5508, 13.6897], [5.7504, -3.8516, 14.2727], [5.7937, -1.4383, 14.8048], [9.441, 1.3085, 15.4544], [3.8151, 0.902, 11.4338], [9.5203, -2.1783, 12.5936], [7.6188, -5.1806, 13.8663], [7.609, 0.9053, 11.4434], [1.9137, -2.1642, 12.6141], [5.7429, 3.1287, 13.9216], [3.9577, -0.133, 14.9963], [5.6981, -7.4069, 11.4409], [5.7113, -2.1769, 12.5566], [3.8306, -5.222, 13.9584], [7.6602, -0.0615, 15.0036]]}}}, {"form": 2, "energy, eV": {"r²SCAN": 0.29, "PBEsol": 0.2, "RPBE": 0.31}, "in r²SCAN": {"parts": [{"part": "Ni vacancy", "site's depth under the top": 0.3}]}}, {"form": 3, "energy, eV": {"r²SCAN": 0.4, "PBEsol": 0.38, "RPBE": 0.33}, "in r²SCAN": {"parts": [{"part": "Si vacancy", "site's depth under the top": 0.5}, {"part": "Si on Ni's site", "site's depth under the top": 0.3}], "the parts' distances from each other, from an antisite's lattice site": [2.33]}}, {"form": 4, "energy, eV": {"r²SCAN": 0.48, "PBEsol": 0.42, "RPBE": 0.38}, "in r²SCAN": {"parts": [{"part": "Si vacancy", "site's depth under the top": 0.0}, {"part": "Si on Ni's site", "site's depth under the top": 0.3}, {"part": "Si on Ni's site", "site's depth under the top": 0.3}, {"part": "Ni on Si's site", "site's depth under the top": 0.5}], "the parts' distances from each other, from an antisite's lattice site": [2.32, 2.32, 2.65, 3.81, 2.33, 2.33]}}, {"form": 5, "energy, eV": {"r²SCAN": 0.61, "PBEsol": 0.5, "RPBE": 0.43}, "in r²SCAN": {"parts": [{"part": "Si vacancy", "site's depth under the top": 0.0}, {"part": "Si vacancy", "site's depth under the top": 0.5}, {"part": "Si on Ni's site", "site's depth under the top": 0.3}, {"part": "Si on Ni's site", "site's depth under the top": 0.3}, {"part": "Ni adatom", "height over the top": -0.95, "straight beneath": "Si, 7.0 down", "neighbours": {"Si": "2 at 2.26, 2 at 2.47, 2 at 2.56", "Ni": "1 at 2.87"}}], "the parts' distances from each other, from an antisite's lattice site": [2.65, 2.32, 2.32, 1.37, 2.33, 2.33, 1.67, 3.81, 2.03, 2.03]}}, {"form": 6, "energy, eV": {"r²SCAN": 0.83, "PBEsol": 0.93, "RPBE": 0.72}, "in r²SCAN": {"parts": [{"part": "Si vacancy", "site's depth under the top": 0.0}, {"part": "Si vacancy", "site's depth under the top": 0.0}, {"part": "Si on Ni's site", "site's depth under the top": 0.3}, {"part": "Si adatom", "height over the top": 0.34, "straight beneath": "Si, 5.8 down", "neighbours": {"Si": "1 at 2.31, 1 at 2.56, 1 at 2.59", "Ni": "2 at 2.61"}}], "the parts' distances from each other, from an antisite's lattice site": [3.81, 2.32, 2.25, 2.32, 2.25, 2.52]}}, {"form": 7, "energy, eV": {"r²SCAN": 0.98, "PBEsol": 0.8, "RPBE": 0.78}, "in r²SCAN": {"parts": [{"part": "Ni vacancy", "site's depth under the top": 0.3}, {"part": "Si on Ni's site", "site's depth under the top": 0.3}, {"part": "Ni on Si's site", "site's depth under the top": 0.0}], "the parts' distances from each other, from an antisite's lattice site": [3.81, 2.32, 2.32], "other atoms far off any site, with that distance": [["Ni", 1.25], ["Si", 0.87], ["Si", 0.63]]}}, {"form": 8, "energy, eV": {"r²SCAN": 1.14, "PBEsol": 0.94, "RPBE": 0.93}, "in r²SCAN": {"parts": [{"part": "Ni vacancy", "site's depth under the top": 0.3}, {"part": "Si on Ni's site", "site's depth under the top": 0.3}, {"part": "Ni on Si's site", "site's depth under the top": 0.5}], "the parts' distances from each other, from an antisite's lattice site": [3.81, 2.33, 2.33]}}], "hops, with energies likewise": [{"hop": 1, "from form": 3, "to form": 2, "moves": ["Si goes 2.33 Å, from Ni's site to Si's site"], "saddle, eV": {"r²SCAN": 1.04, "PBEsol": 0.91, "RPBE": 0.9}}, {"hop": 2, "from form": 1, "to form": 6, "moves": ["Si goes 2.26 Å, from Si's site to off the sites"], "saddle, eV": {"r²SCAN": 1.14, "PBEsol": 1.18, "RPBE": 0.97}}, {"hop": 3, "from form": 8, "to form": 4, "moves": ["Si goes 2.02 Å, from Si's site to Ni's site"], "saddle, eV": {"r²SCAN": 1.19, "PBEsol": 0.98, "RPBE": 0.99}}, {"hop": 4, "from form": 7, "to form": 5, "moves": ["Si goes 1.85 Å, from off the sites to Ni's site"], "saddle, eV": {"r²SCAN": 1.24, "PBEsol": 1.07, "RPBE": 0.99}}, {"hop": 5, "from form": 7, "to form": 1, "moves": ["Ni goes 2.45 Å, from off the sites to Ni's site"], "saddle, eV": {"r²SCAN": 1.6, "PBEsol": 1.45, "RPBE": 1.37}, "r²SCAN Vineyard prefactor from form 1, THz": 170.0}, {"hop": 6, "from form": 3, "to form": 8, "moves": ["Ni goes 2.41 Å, from Ni's site to Si's site"], "saddle, eV": {"r²SCAN": 1.67, "PBEsol": 1.53, "RPBE": 1.39}, "r²SCAN Vineyard prefactor from form 1, THz": 96.0}], "directions": {"along [-110]": {"the hops in one period of r²SCAN's route, each in some orientation and sense": [5, 2, 2, 5, 4, 4], "limiting hop": {"r²SCAN": 5, "PBEsol": 5, "RPBE": 5}, "migration barrier, eV": {"r²SCAN": 1.6, "PBEsol": 1.45, "RPBE": 1.37, "spread": "0.23 eV, or 16% of their mean size"}, "each method's limiting saddle over the plain Ni vacancy on (331), eV": {"r²SCAN": 1.31, "PBEsol": 1.25, "RPBE": 1.05}, "activation energy, with its formation, eV": {"PBEsol": 1.63}, "rates": {"r²SCAN unstable mode, i THz": 3.1, "r²SCAN Vineyard prefactor from form 1, in the fixed cell, THz": 170.0, "log10 of the passages over one such saddle each way, per second, over the number of defects in the lowest form": {"100 °C": {"r²SCAN": -7.4, "PBEsol": -5.3, "RPBE": -4.3, "spread": 3.1}, "300 °C": {"r²SCAN": 0.1, "PBEsol": 1.5, "RPBE": 2.2, "spread": 2.1}, "400 °C": {"r²SCAN": 2.2, "PBEsol": 3.4, "RPBE": 4.0, "spread": 1.8}}}, "log10 of the defect's own diffusion coefficient at 300 °C, in cm²/s": {"r²SCAN": -15.3, "PBEsol": -13.9, "RPBE": -13.1}, "log10 of δD, in cm³/s": {"100 °C": {"PBEsol": -31.5, "spread": 0.0}, "300 °C": {"PBEsol": -23.8, "spread": 0.0}, "400 °C": {"PBEsol": -21.7, "spread": 0.0}}, "limiting saddle, in r²SCAN": {"moving atoms": [{"element": "Ni", "off the straight line": 0.39, "neighbours": {"Si": "1 at 2.21, 1 at 2.22, 1 at 2.34, 1 at 2.65"}, "Bader charge": -0.27}], "structure": {"elements, in order": "Si18Ni12Si27Ni11", "positions": [[9.5214, -2.1843, 6.8089], [1.9043, 0.4369, 7.4267], [7.6171, -5.2424, 8.0446], [7.6171, -2.6212, 8.6624], [0.0, 0.0, 9.2802], [3.8085, 2.6212, 9.8981], [1.9043, -2.1843, 6.8089], [5.7128, 0.4369, 7.4267], [5.7128, 3.0581, 8.0446], [5.7128, 5.6793, 8.6624], [3.8085, 0.0, 9.2802], [7.6171, 2.6212, 9.8981], [5.7128, -2.1843, 6.8089], [9.5214, 0.4369, 7.4267], [3.8085, -5.2424, 8.0446], [3.8085, -2.6212, 8.6624], [7.6171, 0.0, 9.2802], [5.7128, -5.6793, 9.8981], [7.6171, -3.4949, 6.5], [3.8085, 1.7475, 7.7357], [9.5214, -1.3106, 8.9713], [7.6171, -4.3687, 10.207], [5.7128, 4.8056, 6.5], [7.6171, 1.7475, 7.7357], [1.9043, -1.3106, 8.9713], [5.7128, 3.9318, 10.207], [3.8085, -3.4949, 6.5], [5.7128, -6.553, 7.7357], [5.7128, -1.3106, 8.9713], [3.8085, -4.3687, 10.207], [3.8245, 5.2499, 10.5063], [9.5276, -0.4232, 11.1085], [1.8964, 2.2055, 11.776], [7.633, -3.4811, 12.3965], [7.6501, -0.8927, 12.9531], [3.7644, 1.7665, 13.6485], [3.7982, 4.4264, 14.2806], [9.494, -1.4391, 14.7983], [3.7175, -0.0646, 15.2454], [7.6108, 5.2428, 10.5078], [1.8798, -0.4322, 11.137], [5.704, 2.2127, 11.7894], [5.705, 4.7769, 12.4116], [5.7731, 7.5423, 13.237], [7.6449, 1.7695, 13.6357], [7.6028, 4.358, 14.2664], [1.868, -1.6307, 14.8783], [5.8179, 1.2928, 15.4763], [5.7121, -3.0551, 10.5093], [5.7194, -0.4222, 11.1146], [9.5184, 2.2174, 11.7776], [3.8223, -3.4805, 12.3779], [3.8009, -0.8923, 12.9517], [5.7122, -6.4431, 13.6476], [5.7148, -3.859, 14.2893], [5.8288, -1.4319, 14.8848], [9.5474, 1.3036, 15.3737], [3.809, 0.8848, 11.4381], [9.572, -2.1544, 12.5878], [7.6171, -5.1886, 13.8768], [7.6172, 0.9014, 11.4375], [1.8855, -2.197, 12.6118], [5.6949, 3.0438, 13.9439], [1.1391, 0.4513, 14.9313], [5.6918, -7.4117, 11.4604], [5.7196, -2.1508, 12.6192], [3.7975, -5.1762, 13.8924], [7.6659, -0.0381, 15.0225]]}}}, "across [-110]": "The search found no route that advances without end."}, "for reference, copper's vacancy on (111), calculated alike": {"migration barrier, eV": {"r²SCAN": 0.74, "PBEsol": 0.75, "RPBE": 0.63}, "activation energy, with its formation, eV": {"r²SCAN": 1.61, "PBEsol": 1.68, "RPBE": 1.35}}, "doubts": ["In r²SCAN the Ni vacancy on (331) forms for under 0.15 eV, so in equilibrium this face wouldn't stay as it was cut.", "Some of these results are doubtful; see the notes after them."], "notes_on_the_results": {"doubts": ["The potential's search left paths untried or unsettled that might be lower.", "In r²SCAN the Si adatom on (331) forms for under 0.15 eV, so in equilibrium this face wouldn't stay as it was cut."]}, "run_times": ["r²SCAN relaxation of the crystal, and its stresses in each functional, in the DFT code (3 atoms): 18 s on 16 vCPUs (AMD EPYC).", "r²SCAN relaxation of the clean face in the DFT code (23 atoms): 40 s on 16 vCPUs (Intel Xeon).", "r²SCAN relaxation, 9 runs (68 to 69 atoms): 9 to 20 s each on one H100.", "r²SCAN single point, with a search for lower electronic states, in the DFT code, 15 runs (68 to 69 atoms): 17 to 28 s each on one H100.", "PBEsol single point, with a search for lower electronic states, in the DFT code (69 atoms): 226 s on 16 vCPUs (Intel Xeon).", "RPBE single point, with a search for lower electronic states, in the DFT code (69 atoms): 261 s on 16 vCPUs (Intel Xeon).", "r²SCAN vibrations in the DFT code (69 atoms): 3,962 s on 16 vCPUs (Intel Xeon).", "search for forms and paths on a learned potential (68 atoms): 6,059 s on 16 vCPUs (AMD EPYC).", "r²SCAN single points on proposed structures in the DFT code, 6 runs (68 atoms): 14 to 27 s each on one H100.", "r²SCAN climbing-image elastic band in the DFT code, 7 runs (68 atoms): 24 to 33 s each on one H100.", "PBEsol single point, with a search for lower electronic states, in the DFT code, 14 runs (68 atoms): 11 to 23 s each on one H100.", "RPBE single point, with a search for lower electronic states, in the DFT code, 14 runs (68 atoms): 11 to 20 s each on one H100.", "r²SCAN vibrations, for some of the atoms, in the DFT code, 6 runs (68 atoms): 88 to 117 s each on one H100.", "search for forms and paths on a learned potential (68 atoms): 3,961 s on 32 vCPUs (AMD EPYC)."]}